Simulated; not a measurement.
{"formula": "Gd2MgPtO6", "space_group": "P2_1/c", "property": "altermagnetism and spin splitting", "method": {"name": "r²SCAN", "program": "dft", "known_error": "Its classing of a given order agreed with a second analysis for all 137 antiferromagnets in our tests, so it is as sure as the calculated order and structure."}, "notes": ["The values leave out spin–orbit coupling.", "The remaining notes are on the crystal's structure and ground state.", "The gap in r²SCAN is typically 20 to 30% too narrow, by our tests.", "r²SCAN can choose the wrong magnetic order, or give one to a crystal that really has none."], "caution": "Some of these results are doubtful; see the notes after them.", "structure": {"cell": {"a": 5.364, "b": 5.691, "c": 9.364, "beta": 124.59}, "sites": [["Gd", "4e", 0.2689, 0.0691, 0.7494], ["Mg", "2a", 0, 0, 0], ["Pt", "2d", 0.5, 0, 0.5], ["O", "4e", 0.141, 0.0392, 0.2521], ["O", "4e", 0.249, 0.6956, 0.0553], ["O", "4e", 0.3684, 0.1997, 0.0565]], "relaxed_in": "r²SCAN", "starting_structure": "a calculated one from the Materials Project"}, "values": {"is_altermagnet": false, "largest_spin_moment_within_a_sphere_μB": 6.85, "best_other_order_less_best_altermagnet_meV_per_magnetic_atom": -0.5}, "ground_state": {"method": "r²SCAN", "program": "dft", "energy_above_hull_meV_per_atom": 0, "magnetic_order": "antiferromagnetic"}, "notes_on_the_results": {"notes": ["In the calculated order, spins are opposed in all of the Gd–Gd pairs at 3.77 Å and in all at 3.93 Å. The real crystal's pattern can be another.", "It isn't an altermagnet, since an inversion takes one spin's atoms to the other's, which makes the two spins' bands the same at every k-point. Of the orders that were searched, the best altermagnet lies within 0.5 meV per Gd of it, which is too close to rank. That compares the best order of each sort on the structure and k-points of the search's rougher runs, and so leaves out what each gains by relaxing."]}}